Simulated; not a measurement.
{"formula": "CrCo5P", "space_group": "P4/mmm", "property": "plasma frequency and Fermi velocity", "method": {"name": "r²SCAN", "program": "The DFT code and BoltzTraP2 26.3.1", "known_error": "In our tests on 28 metals, its plasma frequencies missed the measured ones by 13% in the median and were mostly too high, most of all in the magnets Fe and FeSn, at 1.7 and 2.6 times the measured."}, "notes": ["BoltzTraP2 interpolated the bands from 250 irreducible k-points. The sums over the Fermi surface are at 300 K, without spin–orbit coupling. The plasma frequency is Drude's, unscreened. All electrons are taken to have one mean free path λ, which isn't calculated. Correlations that make electrons heavier are left out.", "These are the figures of the magnetic order that is given, and can change much with that order.", "The remaining notes are on the crystal's structure and ground state.", "r²SCAN puts the magnetic metals Cr, Fe and Co too low in energy beside many of their compounds, so one that has been made can seem unstable, most of all where that element is among its competing phases.", "r²SCAN can give a metal moments that are too large, or that the real one lacks, and can choose the wrong order."], "caution": "The crystal's structure or ground state is in some doubt; see the notes after the results.", "values": {"plasma_frequency_eV": 3.28, "rms_fermi_velocity_1e5_m_per_s": 2.49, "resistivity_times_mean_free_path_1e-16_ohm_m2": 13.2, "lowest_plasma_frequency_eV": 2.98, "highest_plasma_frequency_eV": 3.42, "resistivity_times_mean_free_path_along_best_axis_1e-16_ohm_m2": 11.5, "resistivity_times_mean_free_path_along_worst_axis_1e-16_ohm_m2": 18.7, "spin_polarisation_of_current_percent": -20}, "structure": {"cell": {"a": 3.589, "c": 5.978}, "sites": [["Cr", "1a", 0, 0, 0], ["Co", "1c", 0.5, 0.5, 0], ["Co", "4i", 0, 0.5, 0.2822], ["P", "1d", 0.5, 0.5, 0.5]], "relaxed_in": "r²SCAN", "starting_structure": "a calculated one from the Alexandria database"}, "ground_state": {"method": "r²SCAN", "program": "dft", "energy_above_hull_meV_per_atom": 226, "magnetic_order": "ferrimagnetic", "kind_of_order_is_decided_in_this_method": false}, "notes_on_the_results": {"notes": ["The plasma frequency is 3.42 eV in the ab plane and 2.98 along c, with a root mean square of 3.28.", "The resistivity times λ is 11.5 × 10⁻¹⁶ Ω m² in the ab plane and 18.7 along c, with a harmonic mean of 13.2.", "The mean plasma frequency is 2.07 eV for the majority spin and 2.54 eV for the minority spin, which add in squares. In these sums the two spins have 0.06 and 0.67 states per eV and atom, with root-mean-square velocities of 5.42 and 2.02 × 10⁵ m/s. With one relaxation time, the current's spin polarisation is 20%, in favour of the minority spin.", "The remaining notes are on the crystal's structure and ground state.", "The magnetic order is undecided, since the lowest states are too close to rank with confidence."]}, "run_times": {"this_property": ["r²SCAN single point with band energies, 3 runs (7 atoms, 1,176 k-points, spin-polarised): from 12 s (bands at 250 k-points) to 21 s (bands at 320 k-points) on 16 vCPUs (AMD EPYC), summing to 46 s.", "BoltzTraP2, band interpolation and Boltzmann transport, 2 runs (7 atoms, 18 bands): 6 s (105 irreducible k-points) and 6 s (250 irreducible k-points) on 4 vCPUs (AMD EPYC).", "Together these used 13 vCPU-minutes."]}}